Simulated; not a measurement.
{"formula": "ZnAl2S4", "space_group": "Fd-3m", "property": "point defect", "of": {"defect": "S on Al's site"}, "method": {"name": "r²SCAN supercell at one k-point, searched from several starting structures in PBEsol, corrected for its size, and set against HSE06's band edges", "program": "VASP 6.6.1, with our DFT code for the band edges and the permittivity, and pydefect 0.10.1 for the correction", "known_error": "This sort of defect wasn't checked systematically, but donors' levels deeper than 0.1 eV were 0.4 eV from measured ones on average, and anion vacancies' 0.6 eV; formation energies were 0.5 eV off for Schottky and Frenkel pairs, nearly all in halides, and a like calculation of neutral oxygen vacancies was 0.8 eV off."}, "notes": ["The remaining notes are on the crystal's structure and ground state.", "The gap in r²SCAN is typically 20 to 30% too narrow, by our tests."], "caution": "Some of these results are doubtful; see the notes after them.", "values": {"host_band_gap_eV": 3.43, "stable_charges": [1, 0, -1], "transition_levels": [{"charges": "+1/0", "above_valence_band_eV": 1.92, "below_conduction_band_eV": 1.52}, {"charges": "0/-1", "above_valence_band_eV": 2.33, "below_conduction_band_eV": 1.1}], "formation_energy_with_fermi_level_at_valence_band_top_eV": {"+1": 0.81, "0": 2.73, "-1": 5.05}, "formation_energy_with_fermi_level_in_mid_gap_eV": 2.53, "growth_for_these_energies": {"favours_the_defect": "most", "chemical_potentials_from_elements_at_0_K_eV": {"S": 0.0, "Al": -3.23}, "in_equilibrium_with": ["elemental S", "solid ZnS from the Materials Project"]}, "opposite_growth": {"chemical_potentials_from_elements_at_0_K_eV": {"S": -2.11, "Al": 0.0}, "in_equilibrium_with": ["elemental Al", "elemental Zn"], "adds_to_formation_energy_eV": 5.34}, "unpaired_electrons": {"+1": 0, "0": 1, "-1": 0}, "capture_of_a_carrier": {"charge_before": 0, "captures": "hole", "zero_phonon_line_eV": 1.91, "relaxation_energy_eV": 0.75, "mean_phonon_energy_meV": 27, "huang_rhys_factor": 28.0, "classical_barrier_to_nonradiative_capture_eV": 0.46, "emission_peak_if_radiative_eV": 1.17, "emission_width_at_300_K_eV": 0.48}}, "structure": {"origin_choice": 2, "cell": {"a": 10.017}, "sites": [["Zn", "8a", 0.125, 0.125, 0.125], ["Al", "16d", 0.5, 0.5, 0.5], ["S", "32e", 0.2593, 0.2593, 0.2593]], "relaxed_in": "r²SCAN", "starting_structure": "a measured one from the Crystallography Open Database"}, "ground_state": {"method": "r²SCAN", "program": "our DFT code", "energy_above_hull_meV_per_atom": 0, "magnetic_order": "none"}, "notes_on_the_results": {"notes": ["Charges from +3 to −1 were calculated, in a supercell of 56 atoms whose images lie 10.0 Å apart. There, at one mean-value k-point, away from Γ, VASP relaxed 16 defect structures with PBEsol, and then, with r²SCAN, the best at each charge that the defect held. A relaxation stops, often at its first step in the second functional, once it is predicted to gain under 4 meV more in the first or 8 meV in the second, and that gain is counted. One that runs out of steps may have up to 50 meV left. The size correction (after Kumagai and Oba) uses a static permittivity of 10.6.", "Aligned by the mean electrostatic potential, HSE06's valence-band top lies 0.43 eV below r²SCAN's, and its conduction-band bottom 0.08 eV above r²SCAN's, whose gap is 2.92 eV with the supercell's settings. Unless it is said below, a deep level stays put while those edges move, so its depth changes by that edge's shift.", "At a charge of +1, it has 6 S at 2.42 Å, where Al had 6 S at 2.41 Å. At a charge of 0, with one unpaired electron and 91% of the atoms' spin on three S, it has 6 S at 2.38 to 2.72 Å, where Al had 6 S at 2.41 Å. At a charge of −1, it has 4 S at 2.33 to 2.45 Å, where Al had 6 S at 2.41 Å (of which 2 S are now 2.99 Å away).", "At a charge of 0 the defect can capture a hole from the valence-band top, which frees 1.91 eV. The atoms then move, by 2.9 amu^½ Å in mass-weighted distance, and give 0.75 eV to phonons, so the emission peaks at 1.17 eV. Of that relaxation, 0.12 eV is the correction for the cell's size, mostly for the ions' polarisation beyond it. The motion and its forces are only those within the cell. By the forces that set off that motion, the phonons' mean energy is 27 meV, and so the Huang–Rhys factor is 28. That makes the band 0.33 eV wide at half its height in the cold, and 0.48 eV at 300 K. The two states' parabolas cross 0.46 eV up, which is the classical barrier to capture without light. Any error in HSE06's gap passes into these energies. Stiff modes rule the phonons' mean energy, so the Huang–Rhys factor is a lower bound. In our tests in GaN, this method's emission peaks were 0.15 to 0.9 eV too low.", "Only the nearest neighbours are listed, so longer bonds may be left out. HSE06 often makes so wide a gap too narrow, by a few tenths of an eV or, in the widest, by over 2 eV, so levels may lie further from one edge or both than is given, and one just inside the true gap may be missed. The edges' error also passes into the formation energies of charged states, and of those with a shallow or localised carrier."]}, "run_times": {"this_property": ["Our DFT code, r²SCAN single point (14 atoms, 4×4×4 k-mesh): 5 s on 4 vCPUs (Intel Xeon).", "Our DFT code, HSE06 single point with band energies (14 atoms, 4×4×4 k-mesh, bands at 1 k-point): 45 s on 16 vCPUs (Intel Xeon).", "Our DFT code, r²SCAN single point with band energies (14 atoms, 4×4×4 k-mesh, bands at 4 k-points): 5 s on 4 vCPUs (Intel Xeon).", "Our DFT code, r²SCAN DFPT Γ-point phonons, permittivity and Born charges with their ground state (14 atoms, 4×4×4 k-mesh, further k-points of its own for the field's response): 23 s on 16 vCPUs (Intel Xeon).", "pydefect, finite-size charge corrections, 17 runs: 2 to 3 s each on 4 vCPUs, summing to 41 s.", "Its runs, timed or not, include those on the perfect crystal, and any on an element, but not those behind its hull of competing phases."]}}